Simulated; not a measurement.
{"reaction": "Li(OMe) → LiH + HCHO", "what": "β-Hydride elimination from OMe in methoxolithium, in the gas", "ligands": {"OMe": "methoxo"}, "about": "Each species is calculated as one uncharged molecule in vacuum, in its lowest form found, whatever its form in a real solid, liquid or vapour. Molecules are chosen to fill series, and some have never been made.", "series": ["β-Hydride elimination from OMe in M(OMe), in the gas", "β-Hydride elimination from X in LiX, in the gas"], "method": {"program": "The DFT code, in Gaussian basis sets, with all electrons and scalar relativity (X2C).", "structures": "Shapes, conformers and spins were searched with the learned potential OrbMol-v2. The lowest few of each spin were then relaxed in PBE0-D3(BJ), which also gave the harmonic vibrations. That used x2c-TZVPPall on C and H, and the energies' basis on other atoms.", "energies": "Single points on those structures, each with a search for lower electronic states, in x2c-TZVPPall (quadruple zeta from K on) with added diffuse functions, and with no counterpoise correction. Open shells are unrestricted, and so is a singlet where that lowers it. Each species has the spin that is lowest in ωB97M-V, which is the main method. ωB97M(2) is a double hybrid.", "CCSD(T)": "On restricted Hartree–Fock orbitals, in x2c-TZVPPall, plus MP2's change on going to x2c-QZVPPall with added diffuse functions. Hf to Hg instead have cc-pwCVTZ-PP and cc-pwCVQZ-PP, with core potentials. The valence is correlated, with any shells just under it, and the rest is frozen. It isn't extrapolated to a complete basis.", "thermal_terms": "An ideal gas at 1 bar, of rigid rotors with PBE0-D3(BJ)'s unscaled harmonic vibrations. The entropy of modes under about 100 cm⁻¹ is damped by Grimme's formula. Only one conformer counts, so entropies and free energies of floppy molecules are rough. All the methods share these terms, and the spin–orbit shift.", "charges_and_bond_orders": "Intrinsic charges and spin populations come from the DFT code's own form of intrinsic atomic orbitals, and bond orders are Wiberg–Mayer indices in similar orbitals.", "spin_orbit_coupling": "Only degenerate radicals' first-order lowering is counted, from their PBE0 orbitals, or for a free atom from the DFT code's built-in PBE atom."}, "check_against_measurements": "This kind of step is unchecked, as the check had no such case. On 16 measured enthalpies of reductive elimination (of H2, CH4, SiH4 or a halogen, mostly from groups 13 and 14), ωB97M-V is off by a mean of 11 kJ/mol (3.7%), and passes the marks that were set beforehand.", "check_of_the_search": "Of 139 random reactions that were searched again, with 2.5 times the effort and other random starts, 0 of 263 species and 2 of 32 saddles came out over 4 kJ/mol lower. The largest fall in a barrier was 41 kJ/mol (13%). The reaction enthalpies moved by a mean of 0.1 kJ/mol (0.04%). That leaves out 1 whose repeat hadn't ended.", "products_less_reactants": {"enthalpy_at_298_K_kJ_per_mol": {"ωB97M-V": 224.8, "PBE0-D3(BJ)": 239.6, "r²SCAN-D4": 236.1, "ωB97M(2)": 226.1, "CCSD(T)": 229.0}, "agreement": "The 5 values agree on its sign. They span 15 kJ/mol, or 7% of ωB97M-V's.", "its_parts_kJ_per_mol": {"ωB97M-V electronic energy": 249.2, "spin–orbit shift": 0.0, "PBE0-D3(BJ) zero-point energy": -29.7, "heating to 298 K": 5.3}, "PBE0-D3(BJ)_entropy_at_298_K_J_per_mol_K": 137, "ωB97M-V_Gibbs_energy_at_1_bar_kJ_per_mol": {"298 K": 184, "500 K": 156, "700 K": 127}, "D3(BJ)_dispersion's_part_of_PBE0's_value_kJ_per_mol": 2.4}, "barrier": {"path": "One step, in the reactant's spin, in which a hydrogen moves from the ligand's β carbon to the centre, through a four-membered ring. No other mechanism was searched, and one may be faster.", "search": "It's the lowest found in 16 tries with the learned potential OrbMol-v2, refined in PBE0-D3(BJ). It was followed downhill to both sides in PBE0-D3(BJ) too.", "check_against_measurements": "This reaction counts as unchecked, as the check had too few cases like it. A check on 9 measured activation energies (of β-hydride elimination from alkyls of B, Al and Ga, and of the decay of SiH4, Si2H6 and GeH4) missed its marks, as only 5 gave a saddle in PBE0. With ωB97M-V added for such saddles, 9 of the same cases give one, and ωB97M-V is off by a mean of 10 kJ/mol (6.3%), and most on Si2H6, whose saddle lies under its products. Its changes between like molecules are 83% off, and too few are clear for a verdict.", "notes": ["In enthalpy the saddle lies below the separate products, so parting those takes more than this barrier."], "from_the_separate_reactants_to_the_saddle_without_tunnelling": {"enthalpy_at_298_K_kJ_per_mol": {"ωB97M-V": 162.2, "PBE0-D3(BJ)": 171.4, "r²SCAN-D4": 167.1, "ωB97M(2)": 164.7, "CCSD(T)": 166.3}, "agreement": "The 5 values agree on its sign. They span 9 kJ/mol, or 6% of ωB97M-V's.", "its_parts_kJ_per_mol": {"ωB97M-V electronic energy": 183.4, "spin–orbit shift": 0.0, "PBE0-D3(BJ) zero-point energy": -21.5, "heating to 298 K": 0.4}, "PBE0-D3(BJ)_entropy_at_298_K_J_per_mol_K": 18, "ωB97M-V_Gibbs_energy_at_1_bar_kJ_per_mol": {"298 K": 157, "500 K": 153, "700 K": 148}, "D3(BJ)_dispersion's_part_of_PBE0's_value_kJ_per_mol": -0.2}, "saddle_in_PBE0-D3(BJ)": {"imaginary_wavenumber_cm⁻¹": 275, "breaking": [{"bond": "C–H", "length_Å": 2.869, "order": 0.09}, {"bond": "Li–O", "length_Å": 1.901, "order": 0.09}], "forming": [{"bond": "Li–H", "length_Å": 1.642, "order": 0.46}], "moving_hydrogen's_intrinsic_charge_e": -0.65, "centre's_intrinsic_charge_e": 0.68, "atoms_Å": "Li 0.000 0.000 0.000; C -1.565 1.375 -1.340; O -1.751 0.617 -0.407; H -0.698 2.047 -1.373; H 1.174 0.604 -0.977; H -2.272 1.396 -2.185"}}, "rates": {"method": "Transition-state theory for this one path, with no tunnelling or recrossing. It's capped where the step or its reverse would outrun the collisions of hard spheres 5 Å across. It's the forward rate alone, in the high-pressure limit, so a small molecule at a reactor's pressure can be far slower, and a surface far faster. The rates aren't checked against measurements, and an error of 10 kJ/mol changes one 8-fold at 300 °C. The methods share their entropies, whose error can be tenfold too, and isn't in the spread.", "200 °C": {"log10_of_the_rate_per_s": {"ωB97M-V": -7.4, "PBE0-D3(BJ)": -9.0, "r²SCAN-D4": -8.7, "ωB97M(2)": -7.6, "CCSD(T)": -7.9}, "spread_across_methods_in_powers_of_ten": 1.6, "in_ωB97M-V": {"set_by": "the products' parting", "ΔH_kJ_per_mol": 226, "log10_of_the_prefactor_of_exp(−ΔH/RT)_per_s": 17.5}}, "300 °C": {"log10_of_the_rate_per_s": {"ωB97M-V": -3.1, "PBE0-D3(BJ)": -4.4, "r²SCAN-D4": -4.1, "ωB97M(2)": -3.2, "CCSD(T)": -3.5}, "spread_across_methods_in_powers_of_ten": 1.3, "in_ωB97M-V": {"set_by": "the products' parting", "ΔH_kJ_per_mol": 226, "log10_of_the_prefactor_of_exp(−ΔH/RT)_per_s": 17.5}}, "400 °C": {"log10_of_the_rate_per_s": {"ωB97M-V": -0.1, "PBE0-D3(BJ)": -1.2, "r²SCAN-D4": -0.9, "ωB97M(2)": -0.2, "CCSD(T)": -0.4}, "spread_across_methods_in_powers_of_ten": 1.1, "in_ωB97M-V": {"set_by": "the products' parting", "ΔH_kJ_per_mol": 226, "log10_of_the_prefactor_of_exp(−ΔH/RT)_per_s": 17.5}}}, "species": [{"species": "Li(OMe)", "name": "methoxolithium", "formula": "CH3LiO", "spin": "singlet", "starts_relaxed": {"by the learned potential": 24, "by DFT, until clearly higher": 3}, "in_PBE0-D3(BJ)": {"bonds_to_the_centre": [{"ligand": "OMe", "count": 1, "distances_Å": {"Li–O": 1.58}, "bond_order": 0.26, "relaxed_force_constant_N_per_m": 263, "ligand's_intrinsic_charge_e": -0.93}], "centre's_charge_e": {"intrinsic": 0.93, "Bader": 0.91}, "dipole_moment_D": 5.28, "highest_filled_level_eV": -5.67, "orbital_gap_eV": 4.67, "zero_point_energy_kJ_per_mol": 108.2, "entropy_at_298_K_J_per_mol_K": 252, "strongest_harmonic_infrared_bands_[cm⁻¹,km/mol]": [[173, 177], [824, 56], [1283, 378], [2915, 200], [2943, 229]], "atoms_Å": "Li 0.000 0.000 0.000; C -0.064 1.537 -2.513; O -0.033 0.824 -1.348; H -0.248 2.613 -2.348; H 0.884 1.472 -3.076; H -0.855 1.193 -3.202"}}, {"species": "LiH", "name": "lithium hydride", "formula": "HLi", "spin": "singlet", "starts_relaxed": {"by the learned potential": 8, "by DFT, until clearly higher": 1}, "in_PBE0-D3(BJ)": {"bonds_to_the_centre": [{"ligand": "H", "count": 1, "distances_Å": {"Li–H": 1.6}, "bond_order": 0.64, "relaxed_force_constant_N_per_m": 103, "ligand's_intrinsic_charge_e": -0.62}], "centre's_charge_e": {"intrinsic": 0.62, "Bader": 0.89}, "dipole_moment_D": 5.76, "highest_filled_level_eV": -5.44, "orbital_gap_eV": 4.33, "zero_point_energy_kJ_per_mol": 8.4, "entropy_at_298_K_J_per_mol_K": 171, "strongest_harmonic_infrared_bands_[cm⁻¹,km/mol]": [[1406, 159]], "atoms_Å": "Li 0.000 0.000 0.000; H -1.571 -0.214 -0.213"}}, {"species": "HCHO", "name": "formaldehyde", "formula": "CH2O", "smiles": "C=O", "spin": "singlet"}], "run_times": ["search over shapes, conformers and spins, with the learned potential OrbMol-v2, 3 runs (2 to 6 atoms): 12 to 17 s each on 4 vCPUs (AMD EPYC, Intel Xeon).", "PBE0-D3(BJ) relaxations and vibrations, in the DFT code, 3 runs (2 to 6 atoms): 7 to 43 s each on 4 vCPUs (AMD EPYC).", "single points in four functionals, with PBE0's charges and bond orders, in the DFT code, 4 runs (2 to 6 atoms): 11 to 31 s each on 4 vCPUs (AMD EPYC).", "CCSD(T) in a triple-zeta basis, and MP2 in a quadruple-zeta one, in the DFT code, 4 runs (2 to 6 atoms): 4 to 14 s each on 4 vCPUs (AMD EPYC).", "search for the saddle point, with the learned potential OrbMol-v2 (6 atoms): 83 s on 4 vCPUs (AMD EPYC).", "PBE0-D3(BJ) saddle search and vibrations, in the DFT code (6 atoms): 65 s on 4 vCPUs (AMD EPYC)."]}